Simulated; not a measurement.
{"formula": "HfPd7", "space_group": "I4/mmm", "property": "electric field gradients and quadrupole couplings", "method": {"name": "r²SCAN", "program": "our DFT code", "known_error": "In our tests on 74 crystals, 83 quadrupole couplings of various elements lay typically 10% from the measured ones, and within 25% four times in five, though small ones can be far off."}, "notes": ["The gradients are for atoms at rest. Vzz is the tensor's principal value of largest size. A coupling is the size of eQVzz/h, for the isotope's tabulated quadrupole moment Q (Stone, IAEA, INDC(NDS)-0833, 2021). A site's number counts its element's sites in the structure's order.", "Spin–orbit coupling is left out, which can move the gradients at and beside Hf. In our tests it moved some heavy elements' by next to nothing, and Bi's in Bi₂Se₃ by over half."], "caution": "Some of these results are doubtful; see the notes after them.", "values": {"sites": {"Hf": {"Vzz_1e21_V_per_m2": -2.06, "asymmetry": 0.0, "Vzz_axis": "along c", "isotope": "177Hf", "quadrupole_coupling_size_MHz": 168, "highest_NQR_line_MHz": 36.0}, "Pd1": {"Vzz_1e21_V_per_m2": -8.99, "asymmetry": 0.0, "isotope": "105Pd", "quadrupole_coupling_size_MHz": 143, "highest_NQR_line_MHz": 43.0}, "Pd2": {"Vzz_1e21_V_per_m2": -2.14, "asymmetry": 0.0, "isotope": "105Pd", "quadrupole_coupling_size_MHz": 34.1, "highest_NQR_line_MHz": 10.2}, "Pd3": {"Vzz_1e21_V_per_m2": -5.04, "asymmetry": 0.12, "isotope": "105Pd", "quadrupole_coupling_size_MHz": 80.5, "highest_NQR_line_MHz": 24.1}}}, "structure": {"cell": {"a": 3.95, "c": 15.791}, "sites": [["Hf", "2a", 0, 0, 0], ["Pd", "2b", 0, 0, 0.5], ["Pd", "4e", 0, 0, 0.2512], ["Pd", "8g", 0, 0.5, 0.1237]], "relaxed_in": "r²SCAN", "starting_structure": "a calculated one from the Alexandria database"}, "ground_state": {"method": "r²SCAN", "program": "our DFT code", "energy_above_hull_meV_per_atom": 9, "magnetic_order": "none"}, "notes_on_the_results": {"notes": ["The gradient at Pd1, Pd2 and Pd3 is what is left of large parts that cancel. In our repeats of gradients over 0.3 × 10²¹ V/m² that passed our other checks, our DFT code's and VASP's sizes differed by over a quarter at 3 of 36 sites of Pd and 12 of 55 of Pt.", "At Pd1, Pd2 and Pd3, a coarser mesh of k-points may change the gradient by up to a quarter, or by 0.04 × 10²¹ V/m² where it is small."]}, "run_times": {"this_property": ["Our DFT code, r²SCAN single point with electric field gradients (8 atoms, 3,087 k-points): 16 s on 16 vCPUs (AMD EPYC).", "Our DFT code, r²SCAN single point with electric field gradients (8 atoms, 1,600 k-points): 28 s on 4 vCPUs (AMD EPYC).", "Together these used 6.1 vCPU-minutes."]}}